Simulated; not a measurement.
{"formula": "Bi2MnSe4", "space_group": "Fd-3m", "property": "magnetic ordering temperature, exchange couplings and magnons", "method": {"name": "r²SCAN+rVV10 fit to collinear orders' energies, with a classical Monte Carlo", "program": "The DFT code and UppASD 6.0.2", "known_error": "On insulators in our tests, it came within a quarter of the measured ordering temperature for 8 of 17, and was mostly too high."}, "notes": ["The couplings are from the energies of collinear orders, with the relaxed crystal held. 8 runs were made, in cells of up to 28 atoms. The k-meshes have 16 to 27 points.", "The Curie–Weiss temperature is much rougher than an ordering temperature, and can have the wrong sign where couplings compete.", "With the same couplings, quantum spins S would have mean-field and Curie–Weiss temperatures (S + 1)/S times as large as these classical ones.", "For Cr, Mn, Fe and Ni, r²SCAN's couplings are about 1.2 to 2.2 times too strong (judging by Alaei et al., arXiv:2504.15764). Classical spins order too low, which partly hides that in the temperature.", "The values leave out spin–orbit coupling.", "The remaining notes are on the crystal's structure and ground state.", "Without spin–orbit coupling, the gap in r²SCAN+rVV10 of a compound of Pb, Bi or Po can be far wider than the real one, as it is in PbTe and Bi₂Te₃.", "With spin–orbit coupling a gap in r²SCAN+rVV10 is usually too narrow, so it needn't be nearer the real one than the gap without.", "r²SCAN+rVV10 can choose the wrong magnetic order, or give one to a crystal that really has none."], "caution": "Some of these results are doubtful; see the notes after them.", "values": {"neel_temperature_K": null}, "structure": {"origin_choice": 2, "cell": {"a": 11.712}, "sites": [["Bi", "16c", 0, 0, 0], ["Mn", "8b", 0.375, 0.375, 0.375], ["Se", "32e", 0.25, 0.25, 0.25]], "relaxed_in": "r²SCAN+rVV10", "starting_structure": "a calculated one from the Alexandria database"}, "ground_state": {"method": "r²SCAN+rVV10", "program": "dft", "energy_above_hull_meV_per_atom": 51, "magnetic_order": "antiferromagnetic"}, "notes_on_the_results": {"notes": ["The fit is too poor for any of the figures below to be given as a value. Such a misfit comes from couplings of more than two spins, from orbitals that are filled differently in different orders, or from longer couplings than could be fitted.", "They are fitted to E = −Σ J e·e over pairs of unit vectors, so a positive J favours parallel spins. There are 2 couplings, out to 8.3 Å, which take in those of longer bonds. Of the couplings, 1 is too small to tell from none, and taken as none. The fit misses the energies by 7.4 meV per spin, where those energies span 28 meV per spin. The spins are Mn 5.0 μB, by the orders' net moments.", "The chief couplings in meV, each with the first atom's number of such neighbours and how their spins lie: Mn–Mn −5.73 (4 at 5.07 Å, opposed).", "All of one atom's couplings add up to: Mn +22.9 meV. In such a sum each counts as positive where it favours this order. In the model, parallel spins lie 23 meV per spin above this order, with the structure held.", "In the model this order is stable against every small turn, so no spiral, canting or other order lies lower.", "In a classical Monte Carlo (UppASD) it orders at 56 K, against 89 K in mean field. The Curie–Weiss temperature is −89 K for these classical spins.", "Magnons, by UppASD's linear spin-wave theory without anisotropy: their band is 9.2 meV wide, and long waves travel at 4.1 km/s.", "The remaining notes are on the crystal's structure and ground state.", "Another structure of this formula, one from the Materials Project in space group C2/m, lies 50 meV per atom below the crystal."]}, "run_times": {"this_property": ["r²SCAN+rVV10 single point, 2 runs (14 atoms, 3×3×3 k-mesh, spin-polarised): 17 to 24 s each on 4 vCPUs.", "r²SCAN+rVV10 single point, 6 runs (28 atoms, spin-polarised): from 9 s (16 k-points) to 21 s (18 k-points) on 16 vCPUs (AMD EPYC), summing to 72 s.", "UppASD, classical Heisenberg Monte Carlo temperature scan with the model's ground state and spin waves (2 spins and 4 couplings per cell, supercells of some thousands of spins): 19 s on 16 vCPUs (AMD EPYC).", "Together these used 27 vCPU-minutes."]}}